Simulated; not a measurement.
{"formula": "FeSO4", "space_group": "Pnma", "property": "lattice thermal conductivity", "of": {"temperature_K": 300}, "method": {"name": "the phonons' Boltzmann equation with three-phonon, four-phonon and isotope scattering but none by spins, and wave-like tunnelling between branches, on forces from r²SCAN+U", "program": "The DFT code, phono3py 4.13 and FourPhonon 1.3, with our own scripts for the force constants", "known_error": "In our test of r²SCAN near 300 K on 44 crystals that are bonded in three dimensions, it lay typically 13% above single crystals' measured values and 50% above polycrystals', and one in ten was off by a factor of 2. None of those was a metal or a magnet, or held hydrogen."}, "notes": ["The conductivity is a mean over directions, for the perfect lattice as it is at 0 K, whether or not that survives to this temperature.", "The force constants were fitted to the forces in 58 randomly displaced supercells, with Born charges found by perturbation theory with PBEsol+U, on the crystal as relaxed in that, with a U of 3.5 eV on Fe.", "The forces are those of the antiferromagnetic state that was calculated, at 0 K. Heat that the spins carry is left out, and so is their scattering of phonons. That scattering would lower the lattice's part, above all where the spins are disordered. In our test at 300 K, MnF₂, MnO and MnTe, and NiO and Fe₂O₃ with a U, came out at 0.7 to 1.4 times their measured conductivities, but Cr₂O₃ at 3.4 times.", "The strongest bonds set the cubic forces' share, which says little of a loosely held atom.", "The carriers' medians are weighted by the heat that each mode carries, and that of the free path needn't be the product of the other two. These medians follow whichever modes still carry the heat, so more scattering can raise them.", "Branches are counted from the lowest at each wavevector.", "The phonons' mesh has 225 wavevectors, and a listed mode's share of the heat is that of all its equivalent wavevectors together. The modes nearest Γ also stand for the longer waves that the mesh misses, so their shares, and those of the lowest frequencies, depend on the mesh.", "Tunnelling between branches is in the conductivity, and is left out of the shares of the heat and of the medians.", "The grains' walls are taken to scatter every phonon. The values by axis within one grain have the bulk crystal's tunnelling.", "An element's sites are numbered in the order in which the structure lists them.", "The heat capacity and the diffusivity too are the vibrations' alone.", "Wavevectors q are in the reciprocal axes of the conventional cell.", "The remaining notes are on the crystal's structure and ground state.", "In our tests on oxides, the gap in r²SCAN with a U missed measured ones by 0.5 eV on average, and was about as often too wide as too narrow.", "r²SCAN+U can choose the wrong magnetic order, or give one to a crystal that really has none."], "structure": {"cell": {"a": 8.752, "b": 6.8, "c": 4.808}, "sites": [["Fe", "4a", 0, 0, 0], ["S", "4c", 0.1777, 0.25, 0.4769], ["O", "4c", 0.1217, 0.25, 0.7682], ["O", "4c", 0.3488, 0.25, 0.4685], ["O", "8d", 0.1255, 0.0701, 0.3377]], "relaxed_in": "r²SCAN+U (U = 2.5 eV on Fe)", "starting_structure": "a measured one from the Crystallography Open Database"}, "values": {"conductivity_W_per_m_K": 2.5, "conductivity_by_axis_W_per_m_K": {"a": 2.9, "b": 2.3, "c": 2.3}, "isotopically_pure_conductivity_W_per_m_K": 2.5, "conductivity_in_100_nm_grains_W_per_m_K": 2.1, "conductivity_by_axis_within_one_100_nm_grain_W_per_m_K": {"a": 2.3, "b": 2.0, "c": 1.9}, "frequency_below_which_heat_is_carried_in_100_nm_grains_cm-1": {"50%": 76, "90%": 205}, "percent_of_heat_by_the_lowest_three_branches_in_100_nm_grains": 54, "lattice_thermal_diffusivity_mm2_per_s": 1.1, "isochoric_heat_capacity_MJ_per_m3_K": 2.28, "heat_carriers": {"median_free_path_nm": 10, "median_speed_km_per_s": 3.0, "median_lifetime_ps": 3.4, "percent_of_heat_capacity_that_carries_half_the_heat": 1.2}, "frequency_below_which_heat_is_carried_cm-1": {"50%": 69, "90%": 190}, "percent_of_heat_by_frequency_cm-1": {"0 to 50": 28, "50 to 75": 28, "75 to 100": 12, "100 to 125": 12, "125 to 150": 6, "150 to 175": 3, "175 to 200": 3, "200 to 225": 2, "225 to 250": 2, "over 250": 5}, "percent_of_heat_by_branch": {"1": 28, "2": 14, "3": 18, "4": 8, "5": 3, "6": 3, "7 to 72": 25}, "modes_that_carry_the_most_heat": [{"branch": 3, "at": "q = (1/5, 0, 0)", "equivalent_wavevectors": 2, "frequency_cm-1": 52, "speed_km_per_s": 6.7, "lifetime_ps": 14, "percent_of_heat": 6.2}, {"branch": 3, "at": "q = (0, 0, 1/9)", "equivalent_wavevectors": 2, "frequency_cm-1": 43, "speed_km_per_s": 5.4, "lifetime_ps": 11, "percent_of_heat": 3.2}, {"branch": 1, "at": "q = (1/5, 1/5, 1/9)", "equivalent_wavevectors": 8, "frequency_cm-1": 45, "speed_km_per_s": 2.9, "lifetime_ps": 10, "percent_of_heat": 3.1}, {"branch": 3, "at": "q = (1/5, 0, 1/9)", "equivalent_wavevectors": 4, "frequency_cm-1": 67, "speed_km_per_s": 5.3, "lifetime_ps": 6.3, "percent_of_heat": 3.1}, {"branch": 1, "at": "q = (0, 1/5, 1/9)", "equivalent_wavevectors": 4, "frequency_cm-1": 38, "speed_km_per_s": 3.0, "lifetime_ps": 16, "percent_of_heat": 3.0}, {"branch": 1, "at": "q = (1/5, 0, 1/9)", "equivalent_wavevectors": 4, "frequency_cm-1": 34, "speed_km_per_s": 3.1, "lifetime_ps": 17, "percent_of_heat": 2.9}, {"branch": 1, "at": "q = (1/5, 0, 0)", "equivalent_wavevectors": 2, "frequency_cm-1": 25, "speed_km_per_s": 3.1, "lifetime_ps": 27, "percent_of_heat": 2.5}, {"branch": 1, "at": "q = (0, 0, 1/9)", "equivalent_wavevectors": 2, "frequency_cm-1": 26, "speed_km_per_s": 3.3, "lifetime_ps": 22, "percent_of_heat": 2.5}], "heat_capacity_weighted_anharmonic_linewidth_percent_of_frequency": 3.1, "cubic_forces_at_classical_thermal_displacements_percent_of_harmonic": 13, "four_phonon_percent_of_heat_carrying_phonons_scattering": 14, "tunnelling_percent_of_conductivity": 15}, "ground_state": {"method": "r²SCAN+U", "program": "dft", "energy_above_hull_meV_per_atom": 0, "magnetic_order": "antiferromagnetic"}, "notes_on_the_results": {"notes": ["The conductivity would be 17% higher without four-phonon scattering, and 1% higher in the relaxation-time approximation.", "Our own correction for the longest sound waves, which phono3py's mesh samples poorly, gives 13% of the conductivity.", "Tunnelling isn't calculated again for the mean values without four-phonon scattering, with one isotope of each element and in grains, but is held at 0.39 W/(m K).", "By the fitted force constants, the lowest optical mode at Γ is 66 cm⁻¹, moving the atoms mostly along c, with 49% of its kinetic energy on O (31% on O3 and 18% on O1), 34% on Fe and 17% on S; and the lowest mode of the waves that double the cell, at q = (1/2, 0, 0), is 52 cm⁻¹, moving the atoms mostly along c, with 46% of its kinetic energy on O (28% on O3 and 15% on O1), 34% on Fe and 20% on S.", "A separate calculation of its harmonic spectrum, by frozen waves, found no imaginary mode at its own wavevectors."]}, "run_times": {"this_property": ["Drawing of randomly displaced supercells: 2 s on 4 vCPUs (AMD EPYC).", "r²SCAN+U single point, 62 runs (spin-polarised): from 24 s (72 atoms, 4 k-points) to 1.9 min (96 atoms, 2×2×2 k-mesh) on 16 vCPUs, summing to 53 min.", "PBEsol+U single point, 5 runs (24 atoms, spin-polarised): from 13 s (24 k-points, light settings) to 59 s (144 k-points) on 4 vCPUs (Intel Xeon), summing to 2.0 min.", "PBEsol+U search for the lowest filling of the orbitals, 2 runs (24 atoms, 12 k-points, spin-polarised, light settings): 7 to 22 s each on 4 vCPUs (AMD EPYC 9R45).", "PBEsol+U relaxation (24 atoms, 36 k-points, spin-polarised, 6 steps): 22 s on 4 vCPUs (AMD EPYC 9R45).", "PBEsol+U single point with band energies, 2 runs (24 atoms, 144 k-points, spin-polarised): 36 s (bands at 6 k-points) and 65 s (bands at 96 k-points) on 4 vCPUs.", "PBEsol+U DFPT permittivity and Born charges with their ground state (24 atoms, 36 k-points, spin-polarised): 46 s on one H100 GPU.", "phono3py and FourPhonon, phonon Boltzmann transport with three-phonon scattering and randomly sampled four-phonon processes, after a fit of force constants to given forces (24 atoms, 225 three-phonon q-points): 5.2 min on 16 vCPUs (Intel Xeon).", "Together these used 16 vCPU-hours and 46 s of an H100."]}}